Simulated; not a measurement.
{"formula": "Ni9IrGe2", "space_group": "P4/mmm", "property": "electric field gradients and quadrupole couplings", "method": {"name": "r²SCAN", "program": "our DFT code", "known_error": "These runs use our DFT code's usual PAW data, as the ground state did."}, "notes": ["The gradients are for atoms at rest. Vzz is the tensor's principal value of largest size. A coupling is the size of eQVzz/h, for the isotope's tabulated quadrupole moment Q (Stone, IAEA, INDC(NDS)-0833, 2021). A site's number counts its element's sites in the structure's order.", "Spin–orbit coupling is left out, which can move the gradients at and beside Ir. In our tests it moved some heavy elements' by next to nothing, and Bi's in Bi₂Se₃ by over half.", "The gradients are those of the magnetic state, whose order, uneven filling of the orbitals or slight distortion can give a site a gradient or an asymmetry that the structure's symmetry forbids. Where it makes a site's atoms differ, the largest is given. An NQR line leaves out the hyperfine field of that order, which would split it.", "The remaining notes are on the crystal's structure and ground state.", "The magnetic orders were compared without spin–orbit coupling, which is strong on Ir, and can change which is lowest.", "r²SCAN can give a metal moments that are too large, or that the real one lacks, and can choose the wrong order."], "caution": "Some of these results are doubtful; see the notes after them.", "values": {"sites": {"Ni1": {"Vzz_1e21_V_per_m2": null}, "Ni2": {"Vzz_1e21_V_per_m2": -4.63, "asymmetry": 0.46, "isotope": "61Ni", "quadrupole_coupling_size_MHz": 18.1, "highest_NQR_line_MHz": 9.37}, "Ni3": {"Vzz_1e21_V_per_m2": -3.85, "asymmetry": 0.0, "isotope": "61Ni", "quadrupole_coupling_size_MHz": 15.1, "highest_NQR_line_MHz": 7.55}, "Ni4": {"Vzz_1e21_V_per_m2": -1.7, "asymmetry": 0.24, "isotope": "61Ni", "quadrupole_coupling_size_MHz": 6.67, "highest_NQR_line_MHz": 3.37}, "Ir": {"Vzz_1e21_V_per_m2": -5.06, "asymmetry": 0.0, "Vzz_axis": "along c", "isotope": "191Ir", "quadrupole_coupling_size_MHz": 99.9, "highest_NQR_line_MHz": 49.9}, "Ge": {"Vzz_1e21_V_per_m2": -0.16, "asymmetry": 0.0, "isotope": "73Ge", "quadrupole_coupling_size_MHz": 0.774, "highest_NQR_line_MHz": 0.129}}}, "structure": {"cell": {"a": 3.562, "c": 10.648}, "sites": [["Ni", "1a", 0, 0, 0], ["Ni", "2e", 0, 0.5, 0.5], ["Ni", "2g", 0, 0, 0.3355], ["Ni", "4i", 0, 0.5, 0.1698], ["Ir", "1c", 0.5, 0.5, 0], ["Ge", "2h", 0.5, 0.5, 0.3361]], "relaxed_in": "r²SCAN", "starting_structure": "a calculated one from the Alexandria database"}, "ground_state": {"method": "r²SCAN", "program": "our DFT code", "energy_above_hull_meV_per_atom": 43, "magnetic_order": "ferromagnetic"}, "notes_on_the_results": {"notes": ["In 10²¹ V/m², Vzz comes out as under 0.005 in size at Ni1. That isn't given as a value, since it changes much with the k-points.", "By Löwdin's projections in our DFT code, Ir's d orbitals hold 8.07 electrons, and dxy + dx²−y² − (dxz + dyz)/2 − dz² is −0.07, with z along the axis of Vzz. These counts move charge from anions to cations, so they compare only between sites with like neighbours, and to about 0.03 electron. A positive imbalance makes Vzz more positive, but uneven p orbitals, which aren't counted, often outweigh it.", "The gradient at Ir is less sure than the known error says.", "The gradient at Ni2, Ni3 and Ni4 is less sure than the known error says. In our repeats of gradients over 0.3 × 10²¹ V/m² that passed our other checks, our DFT code's and VASP's sizes differed by over a quarter at 17 of 48 sites of Ni, against 4% of the sites of most other elements.", "At Ni2, Ni3, Ni4 and Ge, a coarser mesh of k-points may change the gradient by up to a quarter, or by 0.04 × 10²¹ V/m² where it is small."]}, "run_times": {"this_property": ["Our DFT code, r²SCAN single point with electric field gradients (12 atoms, 1,296 k-points, spin-polarised): 5.0 min on 4 vCPUs (Intel Xeon).", "Our DFT code, r²SCAN single point with electric field gradients on a coarser k-mesh as a check (12 atoms, 726 k-points, spin-polarised): 3.8 min on 4 vCPUs (Intel Xeon).", "Our DFT code, r²SCAN single point (12 atoms, 784 k-points, spin-polarised): 1.7 min on 16 vCPUs (Intel Xeon).", "Together these used 63 vCPU-minutes."]}}